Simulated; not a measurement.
{"formula": "NaCrCl4", "space_group": "C2/c", "property": "magnetic ordering temperature, exchange couplings and magnons", "method": {"name": "r²SCAN+U+rVV10 (U = 1 eV on Cr) fit to collinear orders' energies, with a classical Monte Carlo", "program": "The DFT code and UppASD 6.0.2", "known_error": "On oxides and fluorides with a U it was mostly too low, and came within a quarter of the measured ordering temperature for 7 of 9 in our first test but only 1 of 11 in a second, where it gave 0.1 to 2 times the measured one, and it was far too high for a ferromagnetic iodide."}, "notes": ["These values belong to the calculated collinear order, which may well not be the real one, and another order would have others.", "The couplings are from the energies of collinear orders, with the relaxed crystal held. 14 runs were made, in cells of up to 24 atoms. The k-meshes have 18 to 40 points.", "The model leaves out anisotropy, which can hold a collinear order against a small gain.", "The Curie–Weiss temperature is much rougher than an ordering temperature, and can have the wrong sign where couplings compete.", "A coupling's neighbours are the number of such pairs that an atom of its first site has, on average.", "With the same couplings, quantum spins S would have mean-field and Curie–Weiss temperatures (S + 1)/S times as large as these classical ones.", "With a U the couplings and magnons may still be too strong. Classical spins order too low, which can hide that in the temperature.", "The remaining notes are on the crystal's structure and ground state.", "In our tests on five chlorides and bromides, the gap in r²SCAN with a U was up to 1.5 eV too narrow.", "r²SCAN+U+rVV10 can choose the wrong magnetic order, or give one to a crystal that really has none."], "caution": "Some of these results are doubtful; see the notes after them.", "values": {"curie_temperature_K": null, "mean_field_temperature_K": null, "curie_weiss_temperature_K": 45, "model_keeps_the_order": false, "magnon_bandwidth_meV": null, "mean_spins_with_what_they_induce_μB": {"Cr": 3.0}, "chief_couplings": [{"pair": "Cr–Cr", "distance_Å": 3.54, "neighbours": 2, "J_meV": 5.8}, {"pair": "Cr–Cr", "distance_Å": 6.09, "neighbours": 2, "J_meV": 0.17}, {"pair": "Cr–Cr", "distance_Å": 7.08, "neighbours": 2, "J_meV": -0.11}]}, "structure": {"cell": {"a": 7.078, "b": 15.073, "c": 6.087, "beta": 119.2}, "sites": [["Na", "4e", 0, 0.203, 0.25], ["Cr", "4e", 0, 0.9401, 0.25], ["Cl", "8f", 0.2136, 0.0524, 0.1951], ["Cl", "8f", 0.2304, 0.167, 0.743]], "relaxed_in": "r²SCAN+U+rVV10 (U = 1 eV on Cr)", "starting_structure": "a calculated one from the Alexandria database"}, "ground_state": {"method": "r²SCAN+U+rVV10", "program": "dft", "energy_above_hull_meV_per_atom": 52, "magnetic_order": "ferromagnetic", "kind_of_order_is_decided_in_this_method": false}, "notes_on_the_results": {"notes": ["They are fitted to E = −Σ J e·e over pairs of unit vectors, so a positive J favours parallel spins. There are 6 couplings, out to 7.1 Å, which take in those of longer bonds. Of the couplings, 3 are too small to tell from none, and taken as none. The fit misses the energies by 0.08 meV per spin, where those energies span 12 meV per spin.", "All of one atom's couplings add up to: Cr +11.7 meV.", "Cooled in UppASD, the model ends in a spiral or canted state, 0.22 meV per spin below this order. That gain is 3.6% of the cooled state's energy. In that state the Cr–Cr pairs at 7.08 Å that are parallel in this order have a mean cosine of −1.00.", "In a classical Monte Carlo (UppASD) the cooled state orders at 6.3 K, against 47 K in mean field. Since that state isn't the collinear order that was calculated, neither of its temperatures is given as a value. In one direction its order has next to no stiffness, since its layers or chains are hardly coupled or since couplings cancel, and a lone layer or chain of such spins never quite orders. So the Monte Carlo's figure is only an estimate: the temperature at which the order spreads across the finite sample that was simulated, or across one of its layers. Whether and where the real crystal orders would depend on its anisotropy and on quantum fluctuations, which are left out.", "The remaining notes are on the crystal's structure and ground state.", "The magnetic order is undecided, since the lowest states are too close to rank with confidence.", "The gap depends on the order: in r²SCAN+U+rVV10 and on the same k-points, another state, with opposed spins and no net moment, has a gap that is 0.09 eV wider."]}, "run_times": {"this_property": ["r²SCAN+U+rVV10 single point, 2 runs (12 atoms, 40 k-points, spin-polarised): 27 to 44 s each on 4 vCPUs (Intel Xeon).", "r²SCAN+U+rVV10 single point, 12 runs (24 atoms, spin-polarised): from 8 s to 23 s (both of those: 24 k-points) on 16 vCPUs, summing to 2.4 min.", "UppASD, classical Heisenberg Monte Carlo temperature scan with the model's ground state (2 spins and 6 couplings per cell, supercells of some thousands of spins): 40 s on 16 vCPUs (AMD EPYC).", "Together these used 54 vCPU-minutes."]}}